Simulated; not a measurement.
{"formula": "SrCu2S2", "space_group": "Pnma", "property": "dielectric response", "method": {"name": "r²SCAN perturbation theory, at 0 K", "program": "our DFT code", "known_error": "In our tests against measurements, in r²SCAN, electronic permittivities over 5, in transition metals' compounds, were typically 16% too high (12 crystals), and static ones under 20 in those compounds were 13% off (10, mostly measured at room temperature)."}, "notes": ["In our tests on crystals that have gaps under 1.5 eV and no Pb or Bi, the electronic permittivity was up to 40% off.", "Our six compounds of Cu had electronic permittivities 15 to 38% too high.", "The indices and the reflectance, at normal incidence, hold well below the gap and above the vibrations, and the polarisability is by Clausius and Mossotti's relation. A single permittivity is a mean over directions, and the single index and the reflectance follow from the mean electronic permittivity. The principal indices are listed lowest first, and the birefringence is their spread.", "Tensors have x along a and y in the plane of a and b, and a Born tensor is that of the atom at its site's listed position, with a row for each direction of the field. An element's sites are numbered in the structure's order.", "The listed frequencies are harmonic, at Γ and transverse, with each degenerate set given once. Stability away from Γ wasn't calculated.", "The remaining notes are on the crystal's structure and ground state.", "r²SCAN puts Cu's and Ag's filled d levels too high, so such a compound's gap is typically 0.6 to 1.1 eV too narrow, and can close."], "caution": "Some of these results are doubtful; see the notes after them.", "values": {"static_permittivity": 15.2, "electronic_permittivity": 7.73, "ionic_permittivity": 7.47, "refractive_index": 2.78, "principal_refractive_indices": [2.736, 2.74, 2.865], "birefringence": 0.129, "reflectance_below_the_gap": 0.222, "electronic_polarisability_Å3_per_formula_unit": 14.9, "static_permittivity_tensor": [[15.9, 0, 0], [0, 14.7, 0], [0, 0, 14.9]], "electronic_permittivity_tensor": [[7.51, 0, 0], [0, 7.49, 0], [0, 0, 8.21]], "born_charges_e": [{"site": "Sr", "mean": 2.75, "tensor": [[2.75, 0, 0.34], [0, 2.48, 0], [-0.32, 0, 3.02]]}, {"site": "Cu1", "mean": 0.77, "tensor": [[0.63, 0, 0], [0, 0.76, 0], [-0.13, 0, 0.92]]}, {"site": "Cu2", "mean": 0.81, "tensor": [[0.75, 0, -0.07], [0, 0.95, 0], [-0.12, 0, 0.73]]}, {"site": "S1", "mean": -2.18, "tensor": [[-2.13, 0, -0.01], [0, -1.93, 0], [-0.19, 0, -2.47]]}, {"site": "S2", "mean": -2.15, "tensor": [[-2.0, 0, -0.1], [0, -2.27, 0], [-0.26, 0, -2.19]]}], "infrared_active_frequencies_cm-1": [64, 73, 74, 79, 93, 107, 112, 116, 120, 126, 144, 157, 164, 174, 187, 210, 223, 246, 259, 266, 286, 289], "permittivity_that_each_adds": [0.03, 0.19, 0.02, 0.09, 0.02, 0.34, 0.22, 0.04, 0.88, 0.03, 0.12, 0.09, 1.8, 1.39, 0.01, 1.82, 0.03, 0.25, 0.07, 0.0, 0.01, 0.0], "other_optical_frequencies_cm-1": [50, 55, 62, 71, 72, 78, 83, 84, 88, 89, 99, 100, 100, 105, 114, 115, 127, 132, 140, 150, 157, 167, 182, 196, 204, 208, 244, 248, 259, 264, 264, 284, 305, 314, 323], "highest_polar_longitudinal_frequency_cm-1": 289}, "structure": {"cell": {"a": 9.212, "b": 3.893, "c": 10.034}, "sites": [["Sr", "4c", 0.249, 0.25, 0.1843], ["Cu", "4c", 0.0536, 0.25, 0.9005], ["Cu", "4c", 0.0757, 0.25, 0.4557], ["S", "4c", 0.3298, 0.25, 0.4692], ["S", "4c", 0.4812, 0.25, 0.8228]], "relaxed_in": "r²SCAN", "starting_structure": "a calculated one from the Open Quantum Materials Database"}, "ground_state": {"method": "r²SCAN", "program": "our DFT code", "energy_above_hull_meV_per_atom": 12, "magnetic_order": "none"}, "notes_on_the_results": {"notes": ["The k-mesh may be coarse for the vibrations. It wasn't refined further, since a small error in their forces would change the static permittivity by under 4%.", "The least direct gap is only 1.19 eV in r²SCAN, whose gaps are usually too narrow, so the electronic permittivity and the figures that grow with it may be too large. In our tests r²SCAN's ε∞ was 7% above measurement in GaAs, but 29% in Cu₂O, whose band edge has d states.", "Of the 7.47 that the ions add to the mean permittivity, 1.82 comes from the vibration at 210 cm⁻¹ (kinetic energy 74% S and 17% Sr), 1.80 from that at 164 cm⁻¹ (84% S) and 1.39 from that at 174 cm⁻¹ (62% S, 24% Cu and 14% Sr). The lowest vibration that adds 0.1 or more is at 73 cm⁻¹ (60% Cu and 31% Sr), and adds 0.19. The polar vibrations' mean frequency, weighted by what each adds and taken over inverse squares, is 148 cm⁻¹.", "The lowest optical vibration's kinetic energy is 79% Cu and 13% Sr, and the highest one's 99% S.", "The structure's symmetry forbids piezoelectricity.", "The remaining notes are on the crystal's structure and ground state.", "An estimate puts this formula's other structure higher. It rests on a stored DFT result in VASP's r²SCAN+rVV10, shifted by a fit to the scale of our DFT code's r²SCAN. Only the shift depends on a structure that a learned potential relaxed."]}, "run_times": {"this_property": ["Our DFT code, r²SCAN DFPT Γ-point phonons, permittivity and Born charges with their ground state (20 atoms, 72 k-points, further k-points of its own for the field's response): 1.8 min on 16 vCPUs (AMD EPYC)."]}}